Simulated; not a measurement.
{"formula": "Th2RuIr3Si4", "space_group": "P-4m2", "property": "Mössbauer parameters", "of": {"nucleus": "99Ru"}, "method": {"name": "r²SCAN", "program": "dft", "known_error": "In our tests its isomer shifts missed 11 measured ones by 0.06 mm/s on average, of a range of 1.9."}, "notes": ["The parameters are for atoms at rest. Velocities are for the γ ray of 89.4 keV. The coupling is eQVzz, for the excited level's tabulated quadrupole moment Q of +231 mb (Stone, IAEA, INDC(NDS)-0833, 2021).", "The isomer shift is against Ru metal, from the density at the nucleus by a straight line that is fitted to the measured shifts of 11 sites. Four of those are complex ions, which we calculated in salts of our own choice. We haven't compared this nucleus's calculated couplings with measured ones.", "Spin–orbit coupling is left out, which can move the gradients at and beside Th and Ir. In our tests it moved some heavy elements' by next to nothing, and Bi's in Bi₂Se₃ by over half."], "values": {"sites": {"Ru": {"isomer_shift_mm_per_s": -0.31, "quadrupole_coupling_mm_per_s": 0.29, "Vzz_1e21_V_per_m2": 3.78, "asymmetry": 0, "Vzz_axis": "along c"}}}, "structure": {"cell": {"a": 4.212, "c": 9.767}, "sites": [["Th", "2g", 0, 0.5, 0.2544], ["Ru", "1a", 0, 0, 0], ["Ir", "1b", 0.5, 0.5, 0], ["Ir", "2g", 0, 0.5, 0.6267], ["Si", "1c", 0.5, 0.5, 0.5], ["Si", "1d", 0, 0, 0.5], ["Si", "2g", 0, 0.5, 0.8757]], "relaxed_in": "r²SCAN", "starting_structure": "a calculated one from the Alexandria database"}, "ground_state": {"method": "r²SCAN", "program": "dft", "energy_above_hull_meV_per_atom": 0, "magnetic_order": "none"}, "notes_on_the_results": {"notes": ["By Löwdin's projections, Ru's d orbitals hold 7.52 electrons, and dxy + dx²−y² − (dxz + dyz)/2 − dz² is −0.25, with z along the axis of Vzz. These counts move charge from anions to cations, so they compare only between sites with like neighbours, and to about 0.03 electron. A positive imbalance makes Vzz more positive, but uneven p orbitals, which aren't counted, often outweigh it."]}, "run_times": {"this_property": ["r²SCAN single point with electric field gradients, 2 runs (10 atoms): 18 s (1,152 k-points) and 24 s (2,352 k-points) on 16 vCPUs (Intel Xeon).", "r²SCAN single point (10 atoms, 576 k-points): 68 s on 4 vCPUs (Intel Xeon).", "Together these used 16 vCPU-minutes."]}}